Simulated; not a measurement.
{"formula": "Hf2InC", "space_group": "P6_3/mmc", "property": "optical response and colour of a metal", "method": {"name": "r²SCAN", "program": "dft", "known_error": "In our tests on 21 metals, its reflectance near 633 nm missed the measured one by 4 percentage points in the median, but by 19 to 28 in copper, TiN and AuAl₂, and in an earlier test by 38 in VN."}, "notes": ["The spectrum is that of independent particles, without local fields or spin–orbit coupling. The free electrons' damping isn't calculated, but taken as 0.1 eV. The transitions between bands are smeared by 0.1 eV, and their lifetimes, which would smooth peaks and dips, are left out.", "A reflectance is a flat surface's at normal incidence, and the colour is that of its mirror reflection in daylight. They and ε are means over polarisations. The film is free-standing and has that mean ε, and the sunlight is AM1.5G. The sphere is far smaller than the wavelength, and a value for a range is a mean over photon energy.", "The lowest plasmon is taken as the first energy at which ε₁ rises through zero with an ε₂ under 2, or under 5 if that zero is sharp. The strongest peak of energy loss can lie far higher. Over 8 eV ε₁ often grazes zero, so the plasmon can be many eV wide, and another zero could have counted. Its energy hasn't been tested against measurement."], "values": {"unscreened_plasma_energy_of_free_electrons_eV": 4.2, "least_unscreened_plasma_energy_over_polarisations_eV": 2.05, "polarisation_of_plasmon_and_onset": "across c", "lowest_plasmon_eV": 15.52, "interband_onset_eV": null, "reflectance_percent": {"450 nm": 49, "550 nm": 48, "633 nm": 50, "650 nm": 50}, "permittivity_at_633_nm": {"ε1": 4.0, "ε2": 17}, "interband_ε2": {"0.5 eV": 18, "0.75 eV": 20, "1 eV": 23, "1.25 eV": 19, "1.5 eV": 17, "2 eV": 17, "3 eV": 12, "5 eV": 9.1}, "colour_CIELAB": {"L*": 75, "a*": 0, "b*": 0, "C*": 1}, "sunlight_absorbed_by_an_opaque_piece_percent": 48, "daylight_through_a_10_nm_film_percent": 27, "width_of_hyperbolic_range_eV": 0.0, "absorption_of_a_small_sphere_in_water_um2_per_um3": {"400 to 700 nm": 15, "700 to 1350 nm": 5.6}, "mean_interband_ε2_from_800_to_2500_nm": 20}, "structure": {"cell": {"a": 3.315, "c": 14.784}, "sites": [["Hf", "4f", "1/3", "2/3", 0.5825], ["In", "2c", "1/3", "2/3", 0.25], ["C", "2a", 0, 0, 0]], "relaxed_in": "r²SCAN", "starting_structure": "a calculated one from the Materials Project"}, "ground_state": {"method": "r²SCAN", "program": "dft", "energy_above_hull_meV_per_atom": 0, "magnetic_order": "none"}, "notes_on_the_results": {"notes": ["The free electrons' plasma energy is 4.20 eV (4.9 across c and 2.1 along c). The plasmon is given for light polarised across c, where the crystal conducts best. That polarisation's ε₁ first rises through zero at 1.38 eV, but with an ε₂ of 19 that is too damped to count as a plasmon. The lowest zero that is sharp, or has little loss, is the plasmon at 15.52 eV.", "Up to 8 eV, the mean ε₂ of the transitions between bands has local peaks of 23 at 1.0 eV, 20 at 1.7 eV and 13 at 4.7 eV. For light polarised across c, the ε₂ of the transitions between bands is already over 1 at 0.3 eV, the lowest energy that is looked at, so no onset is given. A clear window, in which it stays under 1 just above the plasmon, is looked for only where the plasmon lies under 5 eV.", "At 633 nm, by axis, ε is −0.53 + 18i across c and 13 + 15i along c. Depending on the polarisation, it reflects 53% across c and 44% along c, a contrast of 8 points by the unrounded values.", "The absorption of a small sphere of it in water has no strong, clear peak between 0.5 and 5 eV, but rises to 55 μm² per μm³ by 5 eV. The sphere's plasmon needs ε₁ near −3.5 and a small ε₂.", "From 0.38 eV to 1.38 eV, ε₁ is negative for one polarisation and positive for another, and that is the widest of several such stretches. But to count as hyperbolic it has to be larger in size than ε₂ in both, and no such range is 0.05 eV wide. Within that stretch it comes nearest at 0.70 eV, where ε is −21 + 27i across c and 14 + 19i along c."]}, "run_times": {"this_property": ["r²SCAN single point with independent-particle optics (8 atoms, 507 k-points, 62 empty bands): 24 min on 4 vCPUs (AMD EPYC)."]}}